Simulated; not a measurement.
{"formula": "Pt9Cu2In", "space_group": "P4/mmm", "property": "Bader charges", "method": {"name": "r²SCAN, with Bader's analysis of the density", "program": "our DFT code", "known_error": "In our tests on over 100 crystals, our DFT code's and VASP's mean charges of an element differed by 0.01 e in the median, and by about 0.3 e at most, in perchlorates, where our DFT code's match a calculation with all the electrons."}, "notes": ["Sites are numbered by element in the order of the structure's list, and are given only where an element's atoms differ by 0.05 e or more.", "A Bader charge is not an oxidation state: in a salt it's usually smaller, and in an alloy it also counts how the atoms share the space.", "Our own script averages the atoms' charges, and gives any maximum of the density on a bond between two like atoms of a non-metal or metalloid to those atoms.", "Electrons between the atoms, as in an electride, count as an atom's unless the density has a maximum there.", "The values leave out spin–orbit coupling."], "structure": {"cell": {"a": 3.926, "c": 11.694}, "sites": [["Pt", "1a", 0, 0, 0], ["Pt", "2e", 0, 0.5, 0.5], ["Pt", "2g", 0, 0, 0.3378], ["Pt", "4i", 0, 0.5, 0.1762], ["Cu", "2h", 0.5, 0.5, 0.3388], ["In", "1c", 0.5, 0.5, 0]], "relaxed_in": "r²SCAN", "starting_structure": "a calculated one from the Alexandria database"}, "values": {"mean_charges_e": {"Pt": -0.24, "Cu": 0.51, "In": 1.17}, "charges_of_unlike_sites_e": {"Pt1": -0.42, "Pt2": -0.18, "Pt3": -0.16, "Pt4": -0.27}, "mean_basin_volumes_Å3": {"Pt": 16.4, "Cu": 10.0, "In": 12.4}}, "ground_state": {"method": "r²SCAN", "program": "our DFT code", "energy_above_hull_meV_per_atom": 18, "magnetic_order": "none"}, "run_times": {"this_property": ["Our DFT code, r²SCAN single point with Bader charges (12 atoms, 486 k-points): 29 s on 4 vCPUs (AMD EPYC)."]}}